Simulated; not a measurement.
{"formula": "Sr2CaRh3O8", "space_group": "R3m", "property": "effective masses", "method": {"name": "r²SCAN without spin–orbit coupling or phonons, as the bare bands' conductivity masses, averaged over each edge's carriers at 300 K", "program": "The DFT code and BoltzTraP2 26.3.1", "known_error": "Our tests don't cover masses that fail their checks, or that are from a gap under 0.1 eV."}, "notes": ["Carrier masses, by BoltzTraP2 on the DFT code's bands in r²SCAN without spin–orbit coupling, whose gap is 0.08 eV. They are averaged over the carriers in all of a band edge's valleys at 300 K, with one relaxation time. The figures in these notes are only a guide, and aren't given as values.", "Values are capped at 50 mₑ. A heavier mass is only rough, and the interpolation's noise can make it far too light.", "The remaining notes are on the crystal's structure and ground state.", "r²SCAN can choose the wrong magnetic order, or give one to a crystal that really has none."], "caution": "Some of these results are doubtful; see the notes after them.", "structure": {"cell": {"a": 6.434, "c": 16.354}, "sites": [["Sr", "3a", 0, 0, 0], ["Sr", "3a", 0, 0, 0.3805], ["Ca", "3a", 0, 0, 0.6154], ["Rh", "9b", 0.1674, 0.8326, 0.8345], ["O", "3a", 0, 0, 0.2294], ["O", "3a", 0, 0, 0.7698], ["O", "9b", 0.1477, 0.8523, 0.1075], ["O", "9b", 0.1806, 0.8194, 0.5628]], "relaxed_in": "r²SCAN", "starting_structure": "a calculated one from the Alexandria database"}, "values": {"electron_mass_mₑ": null, "hole_mass_mₑ": null}, "ground_state": {"method": "r²SCAN", "program": "dft", "energy_above_hull_meV_per_atom": 128, "magnetic_order": "antiferromagnetic"}, "notes_on_the_results": {"notes": ["Electrons: 0.64 mₑ in the ab plane and 790 along c, with a harmonic mean of 0.97. Their density-of-states mass, with all bands and valleys, is 2.34 mₑ. At the edge's own wavevector, the next band of its spin lies 1.30 eV higher. Among the states within 0.1 eV of the edge, that vertical distance falls to about 1.13 eV.", "Holes: 1.30 mₑ in the ab plane and 28.4 along c, with a harmonic mean of 1.90. Their density-of-states mass, with all bands and valleys, is 4.77 mₑ. At the edge's own wavevector, the next band of its spin lies 0.45 eV lower. Among the states within 0.1 eV of the edge, that vertical distance falls to about 0.26 eV.", "The magnetic cell is twice as large as the crystal's primitive cell. That folds the bands, so the next band can be the same one, brought from another wavevector.", "With a gap under 0.1 eV the masses are unsure, since a slight error in the levels could close it, or change a light mass greatly.", "The remaining notes are on the crystal's structure and ground state.", "In r²SCAN, a gap as narrow as this crystal's is often half the real one, or less."]}, "run_times": {"this_property": ["r²SCAN single point with band energies, 7 runs (28 atoms, 256 k-points, spin-polarised): from 24 s (bands at 1 k-point) to 3.8 min (bands at 320 k-points) on 16 vCPUs, summing to 12 min.", "BoltzTraP2, band interpolation and Boltzmann transport (28 atoms, 8 bands, 222 irreducible k-points): 17 s on 4 vCPUs (AMD EPYC).", "Together these used 3.3 vCPU-hours."]}}